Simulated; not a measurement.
{"material": "amorphous Sc₀.₉Ti₀.₁O₁.₅₅ on GaN", "family": "amorphous insulators on GaN and silicon carbide", "design": {"channel": "GaN", "host": "Sc", "guest": "Ti", "share": 0.1, "nitrogen": 0}, "what": "one periodic stack of amorphous Sc₀.₉Ti₀.₁O₁.₅₅ and GaN(0001), with two interfaces", "formula": "Ga120Sc40Ti4H18N120O77", "method": "Quenched from the melt with the learned potential PET-MAD, and partly relaxed in r²SCAN with the channel's inner planes held. The barriers use this stack's line-up, HSE06 edges for the channel, and dielectric-dependent PBE0 edges for the vibrating glass. The channel is two mirrored halves, whose backs are capped with hydrogen and face each other across a gap.", "check_against_measurements": {"summary": "Barriers for holes were compared with 18 photoemission values from three groups, mostly of simple oxides on GaN. A change of insulator within one group's values was 0.63 eV off, against 1.03 eV for predicting no change, but among the metal oxides alone it was hardly better than predicting no change. Barriers for electrons failed the same check (1.6 eV off, no better than no change), and oxynitrides, the interface's own dipole and the other properties are unchecked.", "properties": {"barrier for holes": {"bar": "missed, with an error in a change of 0.63 eV, where 0.5 was allowed and predicting no change gives 1.03", "least_change_taken_as_resolved": "0.65 eV"}}, "failed": {"barrier for electrons": "an error in a change of 1.63 eV, against a bar of 0.50 and 1.60 for predicting no change"}}, "known_limit": "Against 12 measured cases on GaN and SiC, ten of this method's conduction edges were within about 0.8 eV, as often high as low. MgO's was about 3 eV too low, and that of an oxide of Al and Ti 1.5 eV too high. So a change in the barrier for electrons between insulators was no better than predicting none.", "caveats": ["By our own rule, a cell is partly crystallised if its cations' strongest Bragg peak is over half a perfect crystal's. Glassy ones have 0.15 to 0.4 of it, and some lie between.", "The hybrid's gaps of these glasses can miss those of real films by about 2 eV either way. Silica's is 9.9 eV against a measured 8.9 (Afanas'ev and Stesmans, 2000), and MgO's barriers on GaN are 2.3 eV for holes and 0.1 for electrons, against a measured 1.2 and 2.8 (Supardan and colleagues, 2019)."], "quench_ps": 13.8, "partly_crystallised": false, "strongest_bragg_peak_of_the_cations": 0.262, "barriers_ev": {"electrons": 1.427, "holes": 1.292}, "r2scan_gap_at_one_k_point_ev": 2.412, "largest_force_left_ev_angstrom": 0.062, "structure_from_learned_potential": {"lattice_angstrom": [[9.567, 5.524, 0.0], [-9.567, 5.524, 0.0], [0.0, 0.0, 44.403]], "sites_fractional": [["Ga", 0.0005, 0.5023, 0.6333], ["Ga", 0.1662, 0.8369, 0.6315], ["Ga", 0.0008, 0.0049, 0.632], ["Ga", 0.1717, 0.3369, 0.6325], ["Ga", 0.3354, 0.67, 0.6316], ["Ga", 0.3329, 0.1686, 0.6301], ["Ga", 0.503, 0.5039, 0.6309], ["Ga", 0.6655, 0.8342, 0.6328], ["Ga", 0.4999, 0.0029, 0.632], ["Ga", 0.6697, 0.3402, 0.6338], ["Ga", 0.8363, 0.6703, 0.631], ["Ga", 0.8358, 0.1713, 0.6324], ["N", 0.1671, 0.6695, 0.6182], ["N", 0.3333, 0.0008, 0.6171], ["N", 0.166, 0.169, 0.6167], ["N", 0.3354, 0.5033, 0.6174], ["N", 0.5002, 0.8366, 0.6173], ["N", 0.5027, 0.3363, 0.6175], ["N", 0.669, 0.6706, 0.6172], ["N", 0.8323, 0.0026, 0.6183], ["N", 0.6687, 0.172, 0.6187], ["N", 0.8365, 0.5034, 0.6174], ["N", 0.0018, 0.8387, 0.6173], ["N", 0.0034, 0.3366, 0.6184], ["Ga", 0.1664, 0.6667, 0.5738], ["Ga", 0.3335, 0.9997, 0.5732], ["Ga", 0.1662, 0.1669, 0.5732], ["Ga", 0.3334, 0.5002, 0.5734], ["Ga", 0.5002, 0.8338, 0.5735], ["Ga", 0.5011, 0.3339, 0.5735], ["Ga", 0.667, 0.6675, 0.5734], ["Ga", 0.833, 0.0003, 0.5739], ["Ga", 0.6671, 0.1677, 0.5741], ["Ga", 0.8338, 0.5001, 0.5736], ["Ga", 0.0003, 0.8341, 0.5733], ["Ga", 0.0006, 0.3338, 0.574], ["N", 0.0, 0.5, 0.559], ["N", 0.1667, 0.8333, 0.559], ["N", 0.0, 0.0, 0.559], ["N", 0.1667, 0.3333, 0.559], ["N", 0.3333, 0.6667, 0.559], ["N", 0.3333, 0.1667, 0.559], ["N", 0.5, 0.5, 0.559], ["N", 0.6667, 0.8333, 0.559], ["N", 0.5, 0.0, 0.559], ["N", 0.6667, 0.3333, 0.559], ["N", 0.8333, 0.6667, 0.559], ["N", 0.8333, 0.1667, 0.559], ["Ga", 0.0, 0.5, 0.5149], ["Ga", 0.1667, 0.8333, 0.5149], ["Ga", 0.0, 0.0, 0.5149], ["Ga", 0.1667, 0.3333, 0.5149], ["Ga", 0.3333, 0.6667, 0.5149], ["Ga", 0.3333, 0.1667, 0.5149], ["Ga", 0.5, 0.5, 0.5149], ["Ga", 0.6667, 0.8333, 0.5149], ["Ga", 0.5, 0.0, 0.5149], ["Ga", 0.6667, 0.3333, 0.5149], ["Ga", 0.8333, 0.6667, 0.5149], ["Ga", 0.8333, 0.1667, 0.5149], ["N", 0.1667, 0.6667, 0.5005], ["N", 0.3333, 1.0, 0.5005], ["N", 0.1667, 0.1667, 0.5005], ["N", 0.3333, 0.5, 0.5005], ["N", 0.5, 0.8333, 0.5005], ["N", 0.5, 0.3333, 0.5005], ["N", 0.6667, 0.6667, 0.5005], ["N", 0.8333, 1.0, 0.5005], ["N", 0.6667, 0.1667, 0.5005], ["N", 0.8333, 0.5, 0.5005], ["N", 0.0, 0.8333, 0.5005], ["N", 1.0, 0.3333, 0.5005], ["Ga", 0.1667, 0.6667, 0.4564], ["Ga", 0.3333, 1.0, 0.4564], ["Ga", 0.1667, 0.1667, 0.4564], ["Ga", 0.3333, 0.5, 0.4564], ["Ga", 0.5, 0.8333, 0.4564], ["Ga", 0.5, 0.3333, 0.4564], ["Ga", 0.6667, 0.6667, 0.4564], ["Ga", 0.8333, 1.0, 0.4564], ["Ga", 0.6667, 0.1667, 0.4564], ["Ga", 0.8333, 0.5, 0.4564], ["Ga", 0.0, 0.8333, 0.4564], ["Ga", 1.0, 0.3333, 0.4564], ["N", 0.0, 0.5, 0.442], ["N", 0.1667, 0.8333, 0.442], ["N", 0.0, 0.0, 0.442], ["N", 0.1667, 0.3333, 0.442], ["N", 0.3333, 0.6667, 0.442], ["N", 0.3333, 0.1667, 0.442], ["N", 0.5, 0.5, 0.442], ["N", 0.6667, 0.8333, 0.442], ["N", 0.5, 0.0, 0.442], ["N", 0.6667, 0.3333, 0.442], ["N", 0.8333, 0.6667, 0.442], ["N", 0.8333, 0.1667, 0.442], ["Ga", 0.0, 0.5, 0.3979], ["Ga", 0.1667, 0.8333, 0.3979], ["Ga", 0.0, 0.0, 0.3979], ["Ga", 0.1667, 0.3333, 0.3979], ["Ga", 0.3333, 0.6667, 0.3979], ["Ga", 0.3333, 0.1667, 0.3979], ["Ga", 0.5, 0.5, 0.3979], ["Ga", 0.6667, 0.8333, 0.3979], ["Ga", 0.5, 0.0, 0.3979], ["Ga", 0.6667, 0.3333, 0.3979], ["Ga", 0.8333, 0.6667, 0.3979], ["Ga", 0.8333, 0.1667, 0.3979], ["N", 0.1667, 0.6667, 0.3835], ["N", 0.3333, 1.0, 0.3835], ["N", 0.1667, 0.1667, 0.3835], ["N", 0.3333, 0.5, 0.3835], ["N", 0.5, 0.8333, 0.3835], ["N", 0.5, 0.3333, 0.3835], ["N", 0.6667, 0.6667, 0.3835], ["N", 0.8333, 1.0, 0.3835], ["N", 0.6667, 0.1667, 0.3835], ["N", 0.8333, 0.5, 0.3835], ["N", 0.0, 0.8333, 0.3835], ["N", 1.0, 0.3333, 0.3835], ["H", 0.3333, 1.0, 0.3605], ["H", 0.1667, 0.1667, 0.3605], ["H", 0.3333, 0.5, 0.3605], ["H", 0.5, 0.8333, 0.3605], ["H", 0.6667, 0.6667, 0.3605], ["H", 0.6667, 0.1667, 0.3605], ["H", 0.8333, 0.5, 0.3605], ["H", 0.0, 0.8333, 0.3605], ["H", 1.0, 0.3333, 0.3605], ["Ga", 0.0005, 0.4973, 0.0002], ["Ga", 0.1685, 0.8308, 0.0004], ["Ga", 0.0022, 0.995, 0.9996], ["Ga", 0.1681, 0.3295, 0.0005], ["Ga", 0.3365, 0.6628, 0.0009], ["Ga", 0.3368, 0.1641, 0.9997], ["Ga", 0.503, 0.4966, 0.0003], ["Ga", 0.669, 0.8293, 0.9995], ["Ga", 0.5027, 0.9973, 0.9997], ["Ga", 0.6726, 0.3315, 0.9997], ["Ga", 0.837, 0.6646, 0.0001], ["Ga", 0.8353, 0.1631, 1.0], ["N", 0.1684, 0.6641, 0.0144], ["N", 0.3355, 0.9966, 0.0144], ["N", 0.1689, 0.1625, 0.0141], ["N", 0.3358, 0.4952, 0.0148], ["N", 0.5028, 0.8305, 0.0143], ["N", 0.5045, 0.331, 0.0142], ["N", 0.6689, 0.6637, 0.0143], ["N", 0.8357, 0.9956, 0.0143], ["N", 0.6692, 0.1643, 0.0142], ["N", 0.8353, 0.4985, 0.0148], ["N", 0.0027, 0.8307, 0.0147], ["N", 0.0013, 0.331, 0.0142], ["Ga", 0.1669, 0.6665, 0.0584], ["Ga", 0.3338, 0.9996, 0.0583], ["Ga", 0.1671, 0.1659, 0.0582], ["Ga", 0.3337, 0.4992, 0.0586], ["Ga", 0.5007, 0.8332, 0.0583], ["Ga", 0.5007, 0.333, 0.0582], ["Ga", 0.667, 0.6665, 0.0583], ["Ga", 0.8337, 0.9993, 0.0582], ["Ga", 0.6669, 0.1665, 0.0582], ["Ga", 0.8335, 0.4998, 0.0585], ["Ga", 0.0003, 0.8332, 0.0585], ["Ga", 0.0001, 0.3331, 0.0583], ["N", 0.0, 0.5, 0.0729], ["N", 0.1667, 0.8333, 0.0729], ["N", 0.0, 0.0, 0.0729], ["N", 0.1667, 0.3333, 0.0729], ["N", 0.3333, 0.6667, 0.0729], ["N", 0.3333, 0.1667, 0.0729], ["N", 0.5, 0.5, 0.0729], ["N", 0.6667, 0.8333, 0.0729], ["N", 0.5, 0.0, 0.0729], ["N", 0.6667, 0.3333, 0.0729], ["N", 0.8333, 0.6667, 0.0729], ["N", 0.8333, 0.1667, 0.0729], ["Ga", 0.0, 0.5, 0.117], ["Ga", 0.1667, 0.8333, 0.117], ["Ga", 0.0, 0.0, 0.117], ["Ga", 0.1667, 0.3333, 0.117], ["Ga", 0.3333, 0.6667, 0.117], ["Ga", 0.3333, 0.1667, 0.117], ["Ga", 0.5, 0.5, 0.117], ["Ga", 0.6667, 0.8333, 0.117], ["Ga", 0.5, 0.0, 0.117], ["Ga", 0.6667, 0.3333, 0.117], ["Ga", 0.8333, 0.6667, 0.117], ["Ga", 0.8333, 0.1667, 0.117], ["N", 0.1667, 0.6667, 0.1314], ["N", 0.3333, 1.0, 0.1314], ["N", 0.1667, 0.1667, 0.1314], ["N", 0.3333, 0.5, 0.1314], ["N", 0.5, 0.8333, 0.1314], ["N", 0.5, 0.3333, 0.1314], ["N", 0.6667, 0.6667, 0.1314], ["N", 0.8333, 1.0, 0.1314], ["N", 0.6667, 0.1667, 0.1314], ["N", 0.8333, 0.5, 0.1314], ["N", 0.0, 0.8333, 0.1314], ["N", 1.0, 0.3333, 0.1314], ["Ga", 0.1667, 0.6667, 0.1755], ["Ga", 0.3333, 1.0, 0.1755], ["Ga", 0.1667, 0.1667, 0.1755], ["Ga", 0.3333, 0.5, 0.1755], ["Ga", 0.5, 0.8333, 0.1755], ["Ga", 0.5, 0.3333, 0.1755], ["Ga", 0.6667, 0.6667, 0.1755], ["Ga", 0.8333, 1.0, 0.1755], ["Ga", 0.6667, 0.1667, 0.1755], ["Ga", 0.8333, 0.5, 0.1755], ["Ga", 0.0, 0.8333, 0.1755], ["Ga", 1.0, 0.3333, 0.1755], ["N", 0.0, 0.5, 0.1899], ["N", 0.1667, 0.8333, 0.1899], ["N", 0.0, 0.0, 0.1899], ["N", 0.1667, 0.3333, 0.1899], ["N", 0.3333, 0.6667, 0.1899], ["N", 0.3333, 0.1667, 0.1899], ["N", 0.5, 0.5, 0.1899], ["N", 0.6667, 0.8333, 0.1899], ["N", 0.5, 0.0, 0.1899], ["N", 0.6667, 0.3333, 0.1899], ["N", 0.8333, 0.6667, 0.1899], ["N", 0.8333, 0.1667, 0.1899], ["Ga", 0.0, 0.5, 0.234], ["Ga", 0.1667, 0.8333, 0.234], ["Ga", 0.0, 0.0, 0.234], ["Ga", 0.1667, 0.3333, 0.234], ["Ga", 0.3333, 0.6667, 0.234], ["Ga", 0.3333, 0.1667, 0.234], ["Ga", 0.5, 0.5, 0.234], ["Ga", 0.6667, 0.8333, 0.234], ["Ga", 0.5, 0.0, 0.234], ["Ga", 0.6667, 0.3333, 0.234], ["Ga", 0.8333, 0.6667, 0.234], ["Ga", 0.8333, 0.1667, 0.234], ["N", 0.1667, 0.6667, 0.2484], ["N", 0.3333, 1.0, 0.2484], ["N", 0.1667, 0.1667, 0.2484], ["N", 0.3333, 0.5, 0.2484], ["N", 0.5, 0.8333, 0.2484], ["N", 0.5, 0.3333, 0.2484], ["N", 0.6667, 0.6667, 0.2484], ["N", 0.8333, 1.0, 0.2484], ["N", 0.6667, 0.1667, 0.2484], ["N", 0.8333, 0.5, 0.2484], ["N", 0.0, 0.8333, 0.2484], ["N", 1.0, 0.3333, 0.2484], ["H", 0.3333, 1.0, 0.2714], ["H", 0.1667, 0.1667, 0.2714], ["H", 0.3333, 0.5, 0.2714], ["H", 0.5, 0.8333, 0.2714], ["H", 0.6667, 0.6667, 0.2714], ["H", 0.6667, 0.1667, 0.2714], ["H", 0.8333, 0.5, 0.2714], ["H", 0.0, 0.8333, 0.2714], ["H", 1.0, 0.3333, 0.2714], ["Sc", 0.1711, 0.6759, 0.695], ["O", 0.5458, 0.695, 0.7714], ["O", 0.5322, 0.6532, 0.9008], ["O", 0.6793, 0.1722, 0.7234], ["Sc", 0.8435, 0.3506, 0.7024], ["O", 0.6335, 0.2622, 0.7921], ["O", 0.6965, 0.547, 0.7922], ["O", 0.8364, 0.1427, 0.9589], ["O", 0.4398, 0.5072, 0.8066], ["O", 0.8344, 0.7697, 0.9029], ["Ti", 0.8475, 0.4542, 0.9295], ["Sc", 0.339, 0.0171, 0.698], ["O", 0.9555, 0.5022, 0.7868], ["O", 0.9079, 0.034, 0.8443], ["Sc", 0.8344, 0.3345, 0.8142], ["O", 0.1173, 0.879, 0.8362], ["Sc", 0.4328, 0.8024, 0.7601], ["O", 0.1862, 0.3226, 0.6739], ["Sc", 0.6566, 0.0127, 0.6968], ["O", 0.49, 0.4982, 0.7273], ["O", 0.0077, 0.5061, 0.6752], ["O", 0.0441, 0.3659, 0.8456], ["O", 0.9911, 0.6319, 0.9069], ["Sc", 0.4798, 0.6672, 0.6986], ["O", 0.7953, 0.8832, 0.7918], ["Sc", 0.3103, 0.4774, 0.935], ["O", 0.7435, 0.1659, 0.8463], ["O", 0.8873, 0.0426, 0.7318], ["O", 0.8289, 0.7609, 0.8424], ["O", 0.6941, 0.345, 0.9576], ["Sc", 0.4436, 0.7854, 0.8724], ["O", 0.7488, 0.4431, 0.7313], ["Sc", 0.8097, 0.6062, 0.8715], ["O", 0.8993, 0.5203, 0.8457], ["Sc", 0.9281, 0.1896, 0.8712], ["Sc", 0.2587, 0.1851, 0.8858], ["O", 0.8154, 0.7269, 0.7297], ["O", 0.2318, 0.7179, 0.7841], ["O", 0.871, 0.1943, 0.7926], ["Sc", 0.1151, 0.5208, 0.7582], ["O", 0.606, 0.5208, 0.8518], ["O", 0.8433, 0.6846, 0.6726], ["O", 0.1033, 0.0969, 0.7842], ["Sc", 0.521, 0.3259, 0.9342], ["O", 0.3101, 0.8198, 0.9069], ["O", 0.3284, 0.6629, 0.6738], ["Sc", 0.4614, 0.0586, 0.8089], ["O", 0.463, 0.1612, 0.9047], ["O", 0.1842, 0.6831, 0.853], ["O", 0.8424, 0.1785, 0.6757], ["Sc", 0.3472, 0.3191, 0.6977], ["O", 0.8403, 0.0349, 0.9053], ["Sc", 0.2388, 0.4173, 0.8264], ["O", 0.3187, 0.6359, 0.96], ["O", 0.3295, 0.8573, 0.7266], ["Sc", 0.1783, 0.6612, 0.9353], ["O", 0.8439, 0.6784, 0.9585], ["Sc", 0.9849, 0.8516, 0.698], ["Sc", 0.017, 0.1824, 0.6979], ["Sc", 0.5265, 0.3713, 0.8136], ["O", 0.5831, 0.962, 0.895], ["O", 0.1744, 0.9761, 0.9027], ["O", 0.9948, 0.0087, 0.6742], ["O", 0.1652, 0.3178, 0.9588], ["Sc", 0.675, 0.6628, 0.9347], ["O", 0.3188, 0.0289, 0.7778], ["Sc", 0.7785, 0.8743, 0.8728], ["O", 0.1591, 0.8376, 0.6748], ["O", 0.5543, 0.9589, 0.7904], ["O", 0.1863, 0.2337, 0.7302], ["O", 0.6971, 0.3784, 0.6747], ["Sc", 0.8521, 0.5994, 0.7629], ["O", 0.1908, 0.4061, 0.781], ["Sc", 0.0018, 0.1477, 0.9366], ["O", 0.3667, 0.1648, 0.9589], ["Sc", 0.0102, 0.2023, 0.7634], ["O", 0.6165, 0.8252, 0.8435], ["O", 0.3876, 0.3711, 0.9068], ["O", 0.3298, 0.1637, 0.6711], ["Ti", 0.4553, 0.4998, 0.8733], ["O", 0.4937, 0.2058, 0.8408], ["Sc", 0.6704, 0.9852, 0.9357], ["O", 0.9981, 0.3409, 0.7305], ["Sc", 0.7339, 0.0115, 0.8143], ["O", 0.0009, 0.7757, 0.7845], ["Sc", 0.0704, 0.6798, 0.8165], ["O", 0.497, 0.0092, 0.6738], ["O", 0.9922, 0.5074, 0.9586], ["Sc", 0.5942, 0.2586, 0.7473], ["O", 0.6656, 0.8202, 0.9574], ["Sc", 0.9836, 0.921, 0.8139], ["O", 0.358, 0.5745, 0.8561], ["O", 0.7004, 0.4843, 0.9102], ["Sc", 0.6901, 0.5373, 0.6976], ["Sc", 0.2236, 0.8678, 0.8704], ["O", 0.1009, 0.2107, 0.896], ["O", 0.6394, 0.8297, 0.6738], ["Sc", 0.0504, 0.5097, 0.8758], ["Sc", 0.6457, 0.6837, 0.8128], ["O", 0.4183, 0.9442, 0.8503], ["O", 0.8733, 0.3459, 0.9026], ["O", 0.3203, 0.5983, 0.7386], ["O", 0.412, 0.1926, 0.7251], ["O", 0.0535, 0.6465, 0.7327], ["Sc", 0.7477, 0.8507, 0.7478], ["O", 0.508, 0.5093, 0.6732], ["O", 0.3996, 0.3096, 0.7746], ["O", 0.3189, 0.3183, 0.8501], ["O", 0.0101, 0.9905, 0.9574], ["O", 0.582, 0.8508, 0.7268], ["Sc", 0.3509, 0.9959, 0.9342], ["Sc", 0.5688, 0.1206, 0.8723], ["Ti", 0.4039, 0.5055, 0.7638], ["O", 0.1877, 0.5199, 0.9086], ["O", 0.1503, 0.9669, 0.7274], ["O", 0.5068, 0.4943, 0.9578], ["Sc", 0.1762, 0.8385, 0.7564], ["Sc", 0.0047, 0.8323, 0.9317], ["O", 0.17, 0.8325, 0.9577], ["Ti", 0.2557, 0.1452, 0.7579], ["O", 0.5079, 0.9927, 0.9581]]}, "structure_after_r2scan": {"lattice_angstrom": [[9.567, 5.524, 0.0], [-9.567, 5.524, 0.0], [0.0, 0.0, 44.403]], "sites_fractional": [["Ga", 0.9987, 0.5007, 0.6334], ["Ga", 0.1643, 0.8354, 0.6317], ["Ga", 0.999, 0.0035, 0.6321], ["Ga", 0.1696, 0.3349, 0.6325], ["Ga", 0.3332, 0.6685, 0.6315], ["Ga", 0.3313, 0.1672, 0.6301], ["Ga", 0.501, 0.5021, 0.6311], ["Ga", 0.6633, 0.8324, 0.6328], ["Ga", 0.4976, 0.0009, 0.6321], ["Ga", 0.668, 0.339, 0.6334], ["Ga", 0.8345, 0.6687, 0.6309], ["Ga", 0.8335, 0.1697, 0.6324], ["N", 0.1651, 0.6681, 0.6182], ["N", 0.3315, 0.9993, 0.6172], ["N", 0.1645, 0.1674, 0.6167], ["N", 0.3338, 0.5019, 0.6175], ["N", 0.4984, 0.8351, 0.6173], ["N", 0.5009, 0.3351, 0.6175], ["N", 0.6672, 0.6689, 0.6173], ["N", 0.8305, 0.0012, 0.6183], ["N", 0.6665, 0.1702, 0.6187], ["N", 0.8352, 0.5023, 0.6173], ["N", 0.0002, 0.8375, 0.6174], ["N", 0.0015, 0.3352, 0.6185], ["Ga", 0.1662, 0.6666, 0.5739], ["Ga", 0.3333, 0.9996, 0.5734], ["Ga", 0.166, 0.1668, 0.5733], ["Ga", 0.3332, 0.5, 0.5735], ["Ga", 0.5, 0.8337, 0.5736], ["Ga", 0.5009, 0.3339, 0.5735], ["Ga", 0.6668, 0.6673, 0.5735], ["Ga", 0.8328, 0.0001, 0.574], ["Ga", 0.6668, 0.1675, 0.5741], ["Ga", 0.8338, 0.5001, 0.5737], ["Ga", 0.0002, 0.8342, 0.5735], ["Ga", 0.0004, 0.3338, 0.5741], ["N", 0.0, 0.5, 0.559], ["N", 0.1667, 0.8333, 0.559], ["N", 0.0, 0.0, 0.559], ["N", 0.1667, 0.3333, 0.559], ["N", 0.3333, 0.6667, 0.559], ["N", 0.3333, 0.1667, 0.559], ["N", 0.5, 0.5, 0.559], ["N", 0.6667, 0.8333, 0.559], ["N", 0.5, 0.0, 0.559], ["N", 0.6667, 0.3333, 0.559], ["N", 0.8333, 0.6667, 0.559], ["N", 0.8333, 0.1667, 0.559], ["Ga", 0.0, 0.5, 0.5149], ["Ga", 0.1667, 0.8333, 0.5149], ["Ga", 0.0, 0.0, 0.5149], ["Ga", 0.1667, 0.3333, 0.5149], ["Ga", 0.3333, 0.6667, 0.5149], ["Ga", 0.3333, 0.1667, 0.5149], ["Ga", 0.5, 0.5, 0.5149], ["Ga", 0.6667, 0.8333, 0.5149], ["Ga", 0.5, 0.0, 0.5149], ["Ga", 0.6667, 0.3333, 0.5149], ["Ga", 0.8333, 0.6667, 0.5149], ["Ga", 0.8333, 0.1667, 0.5149], ["N", 0.1667, 0.6667, 0.5005], ["N", 0.3333, 1.0, 0.5005], ["N", 0.1667, 0.1667, 0.5005], ["N", 0.3333, 0.5, 0.5005], ["N", 0.5, 0.8333, 0.5005], ["N", 0.5, 0.3333, 0.5005], ["N", 0.6667, 0.6667, 0.5005], ["N", 0.8333, 1.0, 0.5005], ["N", 0.6667, 0.1667, 0.5005], ["N", 0.8333, 0.5, 0.5005], ["N", 0.0, 0.8333, 0.5005], ["N", 1.0, 0.3333, 0.5005], ["Ga", 0.1667, 0.6667, 0.4564], ["Ga", 0.3333, 1.0, 0.4564], ["Ga", 0.1667, 0.1667, 0.4564], ["Ga", 0.3333, 0.5, 0.4564], ["Ga", 0.5, 0.8333, 0.4564], ["Ga", 0.5, 0.3333, 0.4564], ["Ga", 0.6667, 0.6667, 0.4564], ["Ga", 0.8333, 1.0, 0.4564], ["Ga", 0.6667, 0.1667, 0.4564], ["Ga", 0.8333, 0.5, 0.4564], ["Ga", 0.0, 0.8333, 0.4564], ["Ga", 1.0, 0.3333, 0.4564], ["N", 0.0, 0.5, 0.442], ["N", 0.1667, 0.8333, 0.442], ["N", 0.0, 0.0, 0.442], ["N", 0.1667, 0.3333, 0.442], ["N", 0.3333, 0.6667, 0.442], ["N", 0.3333, 0.1667, 0.442], ["N", 0.5, 0.5, 0.442], ["N", 0.6667, 0.8333, 0.442], ["N", 0.5, 0.0, 0.442], ["N", 0.6667, 0.3333, 0.442], ["N", 0.8333, 0.6667, 0.442], ["N", 0.8333, 0.1667, 0.442], ["Ga", 0.0, 0.5, 0.3979], ["Ga", 0.1667, 0.8333, 0.3979], ["Ga", 0.0, 0.0, 0.3979], ["Ga", 0.1667, 0.3333, 0.3979], ["Ga", 0.3333, 0.6667, 0.3979], ["Ga", 0.3333, 0.1667, 0.3979], ["Ga", 0.5, 0.5, 0.3979], ["Ga", 0.6667, 0.8333, 0.3979], ["Ga", 0.5, 0.0, 0.3979], ["Ga", 0.6667, 0.3333, 0.3979], ["Ga", 0.8333, 0.6667, 0.3979], ["Ga", 0.8333, 0.1667, 0.3979], ["N", 0.1667, 0.6667, 0.3835], ["N", 0.3333, 1.0, 0.3835], ["N", 0.1667, 0.1667, 0.3835], ["N", 0.3333, 0.5, 0.3835], ["N", 0.5, 0.8333, 0.3835], ["N", 0.5, 0.3333, 0.3835], ["N", 0.6667, 0.6667, 0.3835], ["N", 0.8333, 1.0, 0.3835], ["N", 0.6667, 0.1667, 0.3835], ["N", 0.8333, 0.5, 0.3835], ["N", 0.0, 0.8333, 0.3835], ["N", 1.0, 0.3333, 0.3835], ["H", 0.3333, 1.0, 0.3605], ["H", 0.1667, 0.1667, 0.3605], ["H", 0.3333, 0.5, 0.3605], ["H", 0.5, 0.8333, 0.3605], ["H", 0.6667, 0.6667, 0.3605], ["H", 0.6667, 0.1667, 0.3605], ["H", 0.8333, 0.5, 0.3605], ["H", 0.0, 0.8333, 0.3605], ["H", 1.0, 0.3333, 0.3605], ["Ga", 0.9982, 0.499, 0.0001], ["Ga", 0.1665, 0.8326, 0.0002], ["Ga", 0.0001, 0.9964, 0.9994], ["Ga", 0.1652, 0.3297, 0.0005], ["Ga", 0.334, 0.6639, 0.0007], ["Ga", 0.3349, 0.1656, 0.9996], ["Ga", 0.5006, 0.4982, 0.0001], ["Ga", 0.6671, 0.8314, 0.9993], ["Ga", 0.5003, 0.9987, 0.9996], ["Ga", 0.6703, 0.3332, 0.9997], ["Ga", 0.8346, 0.6657, 0.9997], ["Ga", 0.8327, 0.1641, 0.9999], ["N", 0.1666, 0.6657, 0.0142], ["N", 0.3337, 0.9981, 0.0143], ["N", 0.167, 0.1634, 0.0141], ["N", 0.3334, 0.4962, 0.0146], ["N", 0.5008, 0.8318, 0.0141], ["N", 0.5025, 0.3327, 0.0141], ["N", 0.6671, 0.6654, 0.014], ["N", 0.834, 0.9972, 0.0143], ["N", 0.667, 0.1657, 0.0141], ["N", 0.8335, 0.5, 0.0148], ["N", 0.0005, 0.8319, 0.0144], ["N", 0.999, 0.3324, 0.0141], ["Ga", 0.1665, 0.6666, 0.0583], ["Ga", 0.3335, 0.9998, 0.0582], ["Ga", 0.1667, 0.1659, 0.0582], ["Ga", 0.3335, 0.4994, 0.0585], ["Ga", 0.5005, 0.8334, 0.0582], ["Ga", 0.5006, 0.3333, 0.0581], ["Ga", 0.6669, 0.6667, 0.0581], ["Ga", 0.8335, 0.9994, 0.0581], ["Ga", 0.6667, 0.1666, 0.0582], ["Ga", 0.8332, 0.5001, 0.0585], ["Ga", 0.0001, 0.8333, 0.0583], ["Ga", 0.9998, 0.3333, 0.0582], ["N", 0.0, 0.5, 0.0729], ["N", 0.1667, 0.8333, 0.0729], ["N", 0.0, 0.0, 0.0729], ["N", 0.1667, 0.3333, 0.0729], ["N", 0.3333, 0.6667, 0.0729], ["N", 0.3333, 0.1667, 0.0729], ["N", 0.5, 0.5, 0.0729], ["N", 0.6667, 0.8333, 0.0729], ["N", 0.5, 0.0, 0.0729], ["N", 0.6667, 0.3333, 0.0729], ["N", 0.8333, 0.6667, 0.0729], ["N", 0.8333, 0.1667, 0.0729], ["Ga", 0.0, 0.5, 0.117], ["Ga", 0.1667, 0.8333, 0.117], ["Ga", 0.0, 0.0, 0.117], ["Ga", 0.1667, 0.3333, 0.117], ["Ga", 0.3333, 0.6667, 0.117], ["Ga", 0.3333, 0.1667, 0.117], ["Ga", 0.5, 0.5, 0.117], ["Ga", 0.6667, 0.8333, 0.117], ["Ga", 0.5, 0.0, 0.117], ["Ga", 0.6667, 0.3333, 0.117], ["Ga", 0.8333, 0.6667, 0.117], ["Ga", 0.8333, 0.1667, 0.117], ["N", 0.1667, 0.6667, 0.1314], ["N", 0.3333, 1.0, 0.1314], ["N", 0.1667, 0.1667, 0.1314], ["N", 0.3333, 0.5, 0.1314], ["N", 0.5, 0.8333, 0.1314], ["N", 0.5, 0.3333, 0.1314], ["N", 0.6667, 0.6667, 0.1314], ["N", 0.8333, 1.0, 0.1314], ["N", 0.6667, 0.1667, 0.1314], ["N", 0.8333, 0.5, 0.1314], ["N", 0.0, 0.8333, 0.1314], ["N", 1.0, 0.3333, 0.1314], ["Ga", 0.1667, 0.6667, 0.1755], ["Ga", 0.3333, 1.0, 0.1755], ["Ga", 0.1667, 0.1667, 0.1755], ["Ga", 0.3333, 0.5, 0.1755], ["Ga", 0.5, 0.8333, 0.1755], ["Ga", 0.5, 0.3333, 0.1755], ["Ga", 0.6667, 0.6667, 0.1755], ["Ga", 0.8333, 1.0, 0.1755], ["Ga", 0.6667, 0.1667, 0.1755], ["Ga", 0.8333, 0.5, 0.1755], ["Ga", 0.0, 0.8333, 0.1755], ["Ga", 1.0, 0.3333, 0.1755], ["N", 0.0, 0.5, 0.1899], ["N", 0.1667, 0.8333, 0.1899], ["N", 0.0, 0.0, 0.1899], ["N", 0.1667, 0.3333, 0.1899], ["N", 0.3333, 0.6667, 0.1899], ["N", 0.3333, 0.1667, 0.1899], ["N", 0.5, 0.5, 0.1899], ["N", 0.6667, 0.8333, 0.1899], ["N", 0.5, 0.0, 0.1899], ["N", 0.6667, 0.3333, 0.1899], ["N", 0.8333, 0.6667, 0.1899], ["N", 0.8333, 0.1667, 0.1899], ["Ga", 0.0, 0.5, 0.234], ["Ga", 0.1667, 0.8333, 0.234], ["Ga", 0.0, 0.0, 0.234], ["Ga", 0.1667, 0.3333, 0.234], ["Ga", 0.3333, 0.6667, 0.234], ["Ga", 0.3333, 0.1667, 0.234], ["Ga", 0.5, 0.5, 0.234], ["Ga", 0.6667, 0.8333, 0.234], ["Ga", 0.5, 0.0, 0.234], ["Ga", 0.6667, 0.3333, 0.234], ["Ga", 0.8333, 0.6667, 0.234], ["Ga", 0.8333, 0.1667, 0.234], ["N", 0.1667, 0.6667, 0.2484], ["N", 0.3333, 1.0, 0.2484], ["N", 0.1667, 0.1667, 0.2484], ["N", 0.3333, 0.5, 0.2484], ["N", 0.5, 0.8333, 0.2484], ["N", 0.5, 0.3333, 0.2484], ["N", 0.6667, 0.6667, 0.2484], ["N", 0.8333, 1.0, 0.2484], ["N", 0.6667, 0.1667, 0.2484], ["N", 0.8333, 0.5, 0.2484], ["N", 0.0, 0.8333, 0.2484], ["N", 1.0, 0.3333, 0.2484], ["H", 0.3333, 1.0, 0.2714], ["H", 0.1667, 0.1667, 0.2714], ["H", 0.3333, 0.5, 0.2714], ["H", 0.5, 0.8333, 0.2714], ["H", 0.6667, 0.6667, 0.2714], ["H", 0.6667, 0.1667, 0.2714], ["H", 0.8333, 0.5, 0.2714], ["H", 0.0, 0.8333, 0.2714], ["H", 1.0, 0.3333, 0.2714], ["Sc", 0.1669, 0.6728, 0.6956], ["O", 0.5332, 0.6907, 0.7712], ["O", 0.5345, 0.6612, 0.8994], ["O", 0.6703, 0.1681, 0.7231], ["Sc", 0.8366, 0.3473, 0.7024], ["O", 0.6223, 0.2586, 0.7925], ["O", 0.6828, 0.5437, 0.7918], ["O", 0.8291, 0.1428, 0.9588], ["O", 0.427, 0.5043, 0.8066], ["O", 0.8296, 0.7729, 0.9026], ["Ti", 0.8412, 0.4624, 0.9299], ["Sc", 0.3331, 0.0136, 0.6982], ["O", 0.9437, 0.498, 0.7868], ["O", 0.8966, 0.0302, 0.844], ["Sc", 0.8234, 0.3305, 0.8144], ["O", 0.1023, 0.8722, 0.8362], ["Sc", 0.4215, 0.7975, 0.7602], ["O", 0.1807, 0.318, 0.6738], ["Sc", 0.6514, 0.0085, 0.6972], ["O", 0.4769, 0.494, 0.7274], ["O", 0.003, 0.5034, 0.6752], ["O", 0.0332, 0.365, 0.8455], ["O", 0.9866, 0.6374, 0.9066], ["Sc", 0.4728, 0.6634, 0.6987], ["O", 0.7818, 0.8787, 0.7916], ["Sc", 0.2993, 0.4755, 0.9353], ["O", 0.7329, 0.1628, 0.8462], ["O", 0.8756, 0.0376, 0.7313], ["O", 0.8136, 0.7578, 0.8421], ["O", 0.6874, 0.3502, 0.9577], ["Sc", 0.4304, 0.7846, 0.8722], ["O", 0.7402, 0.4377, 0.7312], ["Sc", 0.7996, 0.6067, 0.8712], ["O", 0.8901, 0.5204, 0.8456], ["Sc", 0.9208, 0.186, 0.8707], ["Sc", 0.2544, 0.188, 0.886], ["O", 0.8057, 0.7218, 0.7294], ["O", 0.22, 0.7132, 0.784], ["O", 0.8596, 0.1907, 0.7925], ["Sc", 0.1032, 0.5161, 0.7584], ["O", 0.5948, 0.5175, 0.8514], ["O", 0.8393, 0.6808, 0.6723], ["O", 0.0894, 0.0902, 0.7837], ["Sc", 0.5148, 0.3295, 0.9343], ["O", 0.301, 0.8206, 0.9066], ["O", 0.3234, 0.6604, 0.6736], ["Sc", 0.4489, 0.0547, 0.809], ["O", 0.4546, 0.1651, 0.9044], ["O", 0.1747, 0.6809, 0.8531], ["O", 0.8366, 0.1759, 0.6755], ["Sc", 0.3398, 0.3138, 0.698], ["O", 0.8304, 0.0363, 0.9048], ["Sc", 0.2283, 0.4162, 0.8268], ["O", 0.3122, 0.6363, 0.9599], ["O", 0.3194, 0.8527, 0.7267], ["Sc", 0.1722, 0.6635, 0.9355], ["O", 0.8383, 0.6774, 0.958], ["Sc", 0.9774, 0.847, 0.6982], ["Sc", 0.0104, 0.1787, 0.698], ["Sc", 0.5133, 0.3674, 0.8138], ["O", 0.5713, 0.962, 0.895], ["O", 0.168, 0.978, 0.9026], ["O", 0.9907, 0.0055, 0.6742], ["O", 0.1568, 0.316, 0.9589], ["Sc", 0.6697, 0.6653, 0.9345], ["O", 0.3063, 0.0234, 0.7779], ["Sc", 0.7645, 0.8713, 0.8729], ["O", 0.1549, 0.8344, 0.6748], ["O", 0.5419, 0.956, 0.7902], ["O", 0.1763, 0.2282, 0.73], ["O", 0.6925, 0.3756, 0.6743], ["Sc", 0.8398, 0.5942, 0.7632], ["O", 0.179, 0.4017, 0.781], ["Sc", 0.993, 0.1473, 0.9364], ["O", 0.3608, 0.1672, 0.9587], ["Sc", 0.9983, 0.1974, 0.7633], ["O", 0.6044, 0.8248, 0.8431], ["O", 0.381, 0.3752, 0.9068], ["O", 0.3269, 0.161, 0.671], ["Ti", 0.4486, 0.5031, 0.8736], ["O", 0.4805, 0.2021, 0.8408], ["Sc", 0.6624, 0.9869, 0.9354], ["O", 0.989, 0.3366, 0.7304], ["Sc", 0.7211, 0.0076, 0.8142], ["O", 0.9888, 0.7711, 0.7844], ["Sc", 0.0595, 0.6762, 0.8165], ["O", 0.4907, 0.0027, 0.6739], ["O", 0.9873, 0.5129, 0.9586], ["Sc", 0.5861, 0.2536, 0.7475], ["O", 0.6612, 0.8231, 0.9571], ["Sc", 0.9703, 0.9163, 0.8138], ["O", 0.3478, 0.5734, 0.8563], ["O", 0.693, 0.4895, 0.9103], ["Sc", 0.6856, 0.5341, 0.6973], ["Sc", 0.2105, 0.8649, 0.8705], ["O", 0.094, 0.2106, 0.896], ["O", 0.6345, 0.8251, 0.6737], ["Sc", 0.0399, 0.5088, 0.8762], ["Sc", 0.6314, 0.6807, 0.8126], ["O", 0.406, 0.9428, 0.8503], ["O", 0.864, 0.3536, 0.903], ["O", 0.3075, 0.5945, 0.7383], ["O", 0.4035, 0.1883, 0.7255], ["O", 0.0441, 0.6429, 0.7326], ["Sc", 0.7368, 0.8454, 0.7477], ["O", 0.504, 0.5057, 0.6733], ["O", 0.3858, 0.3058, 0.7748], ["O", 0.3085, 0.3168, 0.8499], ["O", 0.003, 0.9911, 0.9572], ["O", 0.5714, 0.8455, 0.7266], ["Sc", 0.3452, 0.9987, 0.934], ["Sc", 0.5583, 0.1195, 0.8722], ["Ti", 0.3896, 0.4996, 0.7638], ["O", 0.1798, 0.5208, 0.9087], ["O", 0.1424, 0.963, 0.7273], ["O", 0.5004, 0.4969, 0.9576], ["Sc", 0.1646, 0.8337, 0.7564], ["Sc", 0.9991, 0.8339, 0.9314], ["O", 0.1662, 0.8357, 0.9577], ["Ti", 0.2447, 0.1402, 0.7582], ["O", 0.5021, 0.995, 0.958]]}, "definitions": "The barrier for holes is the channel's valence edge less the insulator's, and that for electrons is the insulator's conduction edge less the channel's. By our own rule, the glass's valence edge passes over one filled level for every 20 anions, which in oxides usually puts it 0.2 to 0.7 eV under the highest, and with nitrogen can put it further. Its conduction edge passes over up to as many empty levels that are spread over fewer than ten atoms.", "run_times": ["r²SCAN and HSE06 on the channel's crystal (4 atoms): 11 s on 16 vCPUs (Intel Xeon).", "melt, quench and vibrations of the glass with PET-MAD, 6 runs (107 atoms): 843 to 2,579 s each on 4 vCPUs (AMD EPYC, Intel Xeon).", "r²SCAN relaxation of the glass in the DFT code, 6 runs (107 atoms): 112 to 382 s each on 16 vCPUs (AMD EPYC, Intel Xeon).", "levels of the glass in the DFT code, once with HSE06 and twice with dielectric-dependent PBE0, 6 runs (107 atoms): 259 to 452 s each on 16 vCPUs (AMD EPYC, Intel Xeon).", "melt and quench of the insulator on the channel with PET-MAD, 10 runs (289 atoms): 601 to 1,512 s each on 16 vCPUs (AMD EPYC, Intel Xeon).", "r²SCAN relaxation of the stack in the DFT code, 10 runs (379 atoms): 376 to 1,057 s each on 16 vCPUs (AMD EPYC, Intel Xeon)."]}